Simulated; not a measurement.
{"step": "cyclo[CCCH2CHCHCCHCH]* + O* → cyclo[CCCHCHCCHCHCH]* + OH*", "face": "Rh(111)", "about": "Part of a network of reactions for the thermal atomic layer deposition of Rh on itself. The slab was cut from the crystal at rev-vdW-DF2's lattice (a = 3.811 Å), and is 6.6 Å thick, with its lowest 50% of atoms held. In rev-vdW-DF2's tests of this slab with Cl, CO and an adatom, a finer k-mesh than the energies' moved an energy of adsorption by up to 0.01 eV (0.6%), a wider cell (where the site was the same) by 0.04 eV (2.1%), and more held layers by 0.06 eV (3.0%), where the percentages are of those energies' mean size. The clean slab has no moment in rev-vdW-DF2, but r²SCAN+rVV10 has a magnetic state that is 3 meV an atom lower, which isn't used.", "method": "Plane-wave PAW DFT in our DFT code. rev-vdW-DF2 made the structures and vibrations, from starts that learned potentials proposed, and r²SCAN+rVV10, optB88-vdW and RPBE are single points on those structures. optB88-vdW is close kin to rev-vdW-DF2, so their agreement shows little, and RPBE has no dispersion, so it binds large fragments too weakly. A star marks what is adsorbed. Each fragment is alone in its cell on a clean face, where a film that grows is crowded and rough. Energies are electronic, with no zero-point energy unless they say so. The slab is Rh64, with its lowest 32 atoms held, in a cell of 1.01 nm² by 22.5 Å, with a dipole correction. Its k-mesh is 2×2 shifted for structures and 3×3 shifted for energies, which are extrapolated from a Gaussian smearing of 0.2 eV. Each energy had a search for lower electronic states. rev-vdW-DF2's also tested for a magnet, and the other methods have spin only where it found one. Wavenumbers are with the slab held still, so by the reduced mass the stretch of a bond to one of its atoms is too low, by up to about half where that atom is much the lighter. Reactants and products are each at their lowest found, and apart, from runs that aren't among those timed here. Atoms count as bonded within 1.22 times the sum of their covalent radii plus 0.1 Å, and hollows of different stacking aren't told apart.", "search": "The learned potential PET-MAD began 18 scans and 40 guesses with the bonds half made, and refined the lowest, which it also tried at 24 other places. Another learned potential climbed from 32 copies of the lowest tops. DFT tried 2 of the lowest paths, and a lower one may exist. Moves between sites and conformers are taken to be faster than the step. One calculator jumped between all these structures, which is the likely cause of any warning on its trajectory's energy.", "known_errors": ["Against 15 barriers of small molecules on Ru, Rh, Ir and NiAl, derived from measurements (three are those of functionals that match molecular beams, one of them RPBE), the mean absolute error was 0.41 eV (46% of the mean size) in rev-vdW-DF2, 0.50 (55%) in r²SCAN+rVV10, 0.35 (39%) in optB88-vdW and 0.16 (18%) in RPBE. On average rev-vdW-DF2 put the 7 from the gas 0.56 eV (77%) too low, the 5 splittings on the surface 0.29 eV (31%) too low and the 3 recombinations 0.28 eV (22%) too high. In rev-vdW-DF2, 29 differences between them of over 0.2 eV (0.87 on average) were 58% off, and 86% had the right sign. So rev-vdW-DF2 missed our pass mark (0.2 eV and 25%, with differences under 50% off and 85% right in sign). RPBE met it. Trends between faces are barely tested. No measured case had a halogen, a precursor or a large ligand, or was on Mo or a silicide.", "A random 162 steps were searched again on PET-MAD alone, about three times as hard and from another seed. In rev-vdW-DF2 its top was over 0.1 eV lower (about 14% of a typical barrier) in 24, and that much higher in 11. Only 10 of the lower ones were converged saddles that lead to the products, and those were at most 0.5 eV lower.", "As a test of the program alone, VASP made r²SCAN+rVV10 single points on the same structures for 1099 steps of smaller fragments without spin. Its barriers differed from our DFT code's by a mean 0.004 eV (0.6% of their mean size), and by at most 0.03."], "outcome": "The top is a saddle that was converged on DFT's forces, with a negative curvature along its mode. DFT relaxations from its two sides gave the structures before and after it. Those could stop at 0.05 eV/Å, so either may be a shelf and no true minimum.", "top_above_the_reactants_eV": {"rev-vdW-DF2": 1.25, "r²SCAN+rVV10": 1.3, "optB88-vdW": 1.21, "RPBE": 1.22, "range": "0.09 eV, 7% of their mean size (0.09 eV without RPBE)"}, "reaction_energy_eV": {"rev-vdW-DF2": -0.03, "r²SCAN+rVV10": -0.13, "optB88-vdW": -0.03, "RPBE": 0.02, "range": "0.15 eV, of values near zero (0.10 eV without RPBE)", "signs": "too near zero to tell"}, "rates": {"about": "By transition-state theory, at kT/h over the highest in free energy of the top and the two sides, with no tunnelling, diffusion or count of equivalent paths. Where two fragments meet, a constant is per site, and is to be multiplied by both coverages. The adsorbate's atoms vibrate harmonically on a rigid slab, with imaginary modes and those under 50 cm⁻¹ raised to that, which understates the entropy of what is loosely bound.", "°C": [200, 300, 400], "forward": {"rev-vdW-DF2_zero_point_change_to_the_top_eV": -0.15, "rev-vdW-DF2_prefactor_over_the_top_at_300_°C_per_s": "1.7e+13", "log10_rate_constant_per_s": {"rev-vdW-DF2": [1.5, 3.6, 5.1], "r²SCAN+rVV10": [0.9, 3.1, 4.7], "optB88-vdW": [1.9, 3.9, 5.4], "RPBE": [1.8, 3.9, 5.3], "range": [1.0, 0.8, 0.7], "range_without_RPBE": [1.0, 0.8, 0.7]}}, "backward": {"rev-vdW-DF2_zero_point_change_to_the_top_eV": -0.13, "rev-vdW-DF2_prefactor_over_the_top_at_300_°C_per_s": "5.2e+12", "log10_rate_constant_per_s": {"rev-vdW-DF2": [0.4, 2.6, 4.1], "r²SCAN+rVV10": [-1.2, 1.2, 3.0], "optB88-vdW": [0.9, 3.0, 4.4], "RPBE": [1.3, 3.3, 4.7], "range": [2.5, 2.1, 1.7], "range_without_RPBE": [2.1, 1.8, 1.4]}}}, "in_rev-vdW-DF2": {"apart": {"cyclo[CCCH2CHCHCCHCH]*": "C to 2 Rh (×2); C to 1 Rh (×4); C to 3 Rh", "O*": "O to 3 Rh", "cyclo[CCCHCHCCHCHCH]*": "C to 2 Rh (×3); C to 1 Rh (×5)", "OH*": "O to 3 Rh"}, "along_the_path": {"before": {"eV_against_the_top_on_the_structures_mesh": -0.88, "parting_C3–H4_Å": 1.1, "forming_H4–O15_Å": 2.39, "bonded": "C to 2 Rh (×3); C to 1 Rh (×3); O to 3 Rh"}, "top": {"eV_against_the_top_on_the_structures_mesh": 0.0, "parting_C3–H4_Å": 1.4, "forming_H4–O15_Å": 1.27, "bonded": "C to 2 Rh (×3); C to 1 Rh (×3); O to 3 Rh"}, "after": {"eV_against_the_top_on_the_structures_mesh": -1.16, "parting_C3–H4_Å": 3.91, "forming_H4–O15_Å": 0.98, "bonded": "C to 2 Rh (×3); C to 1 Rh (×5); O to 2 Rh"}}, "at_the_top": {"bonds_to_the_slab_Å": {"C1–Rh(s)": [1.97, 2.19], "C2–Rh(s)": [2.04, 2.12], "C8–Rh(s)": [2.31], "C10–Rh(s)": [1.98, 2.08], "C11–Rh(s)": [2.22], "C13–Rh(s)": [2.21], "O15–Rh(s)": [2.06, 2.07, 2.24]}, "own_bonds_Å": {"C1–C2": 1.42, "C2–C3": 1.49, "C3–H4": 1.4, "C3–C6": 1.43, "C6–C8": 1.42, "C8–C10": 1.48, "C10–C11": 1.48, "C1–C13": 1.47, "C11–C13": 1.42}, "bader_charge_e": -1.06, "bader_charges_e": {"C1": -0.18, "C2": -0.18, "C3": -0.12, "C6": -0.01, "C8": -0.08, "C10": -0.18, "C11": -0.06, "C13": -0.05, "O15": -0.88}, "work_function_eV": {"clean": 5.43, "with_it": 4.34}, "d_band_centre_of_the_bonded_atoms_when_clean_eV": -1.77, "largest_move_of_a_slab_atom_Å": 0.29, "wavenumbers_cm-1": "1530i 145 168 197 218 256 297 323 347 369 396 407 441 451 463 553 584 639 688 751 772 786 824 831 855 902 914 958 1028 1053 1111 1133 1160 1239 1268 1307 1309 1330 1358 1409 2971 2986 3035 3038 3072", "structure_Å": "C1 0.00 0.00 1.61; C2 0.82 1.15 1.69; C3 1.82 1.58 2.71; H4 2.35 2.77 2.20; H5 1.41 2.05 3.61; C6 3.01 0.82 2.91; H7 3.71 1.23 3.65; C8 3.43 -0.36 2.24; H9 4.34 -0.83 2.64; C10 2.45 -1.23 1.56; C11 1.32 -1.98 2.17; H12 1.53 -2.84 2.81; C13 0.06 -1.33 2.21; H14 -0.77 -1.70 2.82; O15 2.78 3.71 1.46; Rh(s) -1.20 -0.03 0.04; Rh(s) 1.58 -0.03 0.09; Rh(s) 0.21 2.28 0.11; Rh(s) 4.29 0.00 0.13; Rh(s) 2.98 -2.37 0.04; Rh(s) 0.23 -2.42 0.28; Rh(s) 2.98 2.33 -0.07; Rh(s) 1.55 4.62 0.08; Rh(s) 4.29 4.63 0.08"}}, "run_times": ["a search for a fragment's poses with the learned potential PET-MAD (78 atoms): 600 s on 16 vCPUs (AMD EPYC).", "a search for a step's saddles with the learned potential PET-MAD (79 atoms): 1,446 s on 16 vCPUs (AMD EPYC).", "rev-vdW-DF2 search for a saddle and its ends in our DFT code, with the learned potential PET-MAD choosing the steps (79 atoms): 1,044 s on 16 vCPUs (Intel Xeon).", "rev-vdW-DF2 relaxation of a slab in our DFT code (64 atoms): 27 s on 16 vCPUs (AMD EPYC).", "rev-vdW-DF2 single point on a slab in our DFT code, with a search for lower electronic states, 3 runs (64 to 79 atoms): 21 to 329 s each on 16 vCPUs (AMD EPYC).", "r²SCAN+rVV10 single point on a slab in our DFT code, with a search for lower electronic states, 2 runs (64 to 79 atoms): 103 to 141 s each on 16 vCPUs (AMD EPYC).", "optB88-vdW single point on a slab in our DFT code, with a search for lower electronic states, 2 runs (64 to 79 atoms): 43 to 49 s each on 16 vCPUs (AMD EPYC).", "RPBE single point on a slab in our DFT code, with a search for lower electronic states, 2 runs (64 to 79 atoms): 26 to 130 s each on 16 vCPUs (AMD EPYC, Intel Xeon).", "searches for saddles and their ends with a learned potential, and not DFT (79 atoms): 9 s on one shared H100.", "rev-vdW-DF2 force constants of an adsorbate by finite differences in our DFT code, 3 runs (79 atoms): 391 to 583 s each on 16 vCPUs (AMD EPYC, Intel Xeon)."]}